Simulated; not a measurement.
{"series": "The cleavage of rock-salt crystals on (2 1 0)", "what_changes": "the crystal", "about": "These values are gathered from the members' own records, and the series may have further members that aren't given here. A pair of members is compared in the methods that have both. The methods disagree on it if two put it in opposite orders, each by more than any stated margin, and it's otherwise too close to tell if one is within that margin. Signs are counted likewise. A percentage is null where the mean size is within the margin. Agreement between methods doesn't show that they're right.", "quantities": [{"quantity": "the lowest relaxed work of separation, in J/m²", "methods_and_checks": [{"for": ["LiF", "NaCl", "MgO", "CaO", "ScN", "SrO"], "about": "The work of separation is the energy to part the crystal at a cut, per unit area, and so is the sum of the two new faces' energies. The rigid one moves the two sides apart with no atom relaxed, and the traction is its slope with the opening. r²SCAN relaxed a member in VASP 6.6.1 (a patched build), and any other functional is a single point on its structures, strained to its own lattice but for HSE06 and r²SCAN+rVV10. On the cases calculated so far, the main method missed its check against published measurements, most of them taken from abstracts or at second hand: Griffith's toughness was off by 31% (0.18 MPa√m) at the median of 37 measured planes of brittle crystals, and too low in 25, and the order was right in 92% of the pairs whose measurements differ by over 30%. The plane of lowest toughness was one that is seen to cleave most readily in 36 of 47 crystals."}, {"for": ["TiC", "TiN", "VC", "ZrC", "ZrN", "HfC"], "about": "The work of separation is the energy to part the crystal at a cut, per unit area, and so is the sum of the two new faces' energies. The rigid one moves the two sides apart with no atom relaxed, and the traction is its slope with the opening. r²SCAN relaxed a member in VASP 6.6.1 (a patched build), and any other functional is a single point on its structures, strained to its own lattice but for HSE06 and r²SCAN+rVV10. The main method missed its check against published measurements, most of them taken from abstracts or at second hand: Griffith's toughness was off by 64% (1.3 MPa√m) at the median of 12 measured planes of metallic crystals, and too low in 9, as plastic flow adds to the real one, and the order was right in 60% of the pairs whose measurements differ by over 30%. The plane of lowest toughness was one that is seen to cleave most readily in 36 of 47 crystals."}], "members": [{"member": "LiF", "r2SCAN": 1.264, "PBEsol": 1.044, "r2SCAN+rVV10": 1.525, "HSE06": 0.961}, {"member": "NaCl", "r2SCAN": 0.591, "PBEsol": 0.498, "r2SCAN+rVV10": 0.761, "HSE06": 0.451}, {"member": "MgO", "r2SCAN": 3.25, "PBEsol": 3.03, "r2SCAN+rVV10": 3.66, "HSE06": 2.96}, {"member": "CaO", "r2SCAN": 2.27, "PBEsol": 2.1, "r2SCAN+rVV10": 2.62, "HSE06": 2.06}, {"member": "ScN", "r2SCAN": 3.8, "PBEsol": 3.76, "r2SCAN+rVV10": 4.33, "HSE06": 3.69}, {"member": "TiC", "r2SCAN": 5.12, "PBEsol": 5.45, "RPBE": 4.19, "r2SCAN+rVV10": 5.78}, {"member": "TiN", "note": "From either of two starts, a single point for PBEsol's value kept under half the moments of the state that it repeats, so it may be another magnetic state's. From either of two starts, a single point for RPBE's value kept under half the moments of the state that it repeats, so it may be another magnetic state's. r²SCAN gave the host's atoms at the faces moments of up to 0.26 μB, though the crystal isn't a magnet. It tends to overstate metals' magnetism.", "r2SCAN": 4.14, "PBEsol": 4.21, "RPBE": 2.99, "r2SCAN+rVV10": 4.83}, {"member": "VC", "note": "A trial of moments didn't converge, so a lower magnetic state may have been missed. From either of two starts, a single point for PBEsol's value kept under half the moments of the state that it repeats, so it may be another magnetic state's. r²SCAN gave the host's atoms at the faces moments of up to 0.94 μB, though the crystal isn't a magnet. It tends to overstate metals' magnetism. A relaxation ended before it had converged.", "r2SCAN": 3.87, "PBEsol": 4.39, "RPBE": 3.02, "r2SCAN+rVV10": 4.64}, {"member": "SrO", "note": "The wider slab's relaxation reaches its held middle, whose bonds changed by up to 5.2% and whose forces reach 0.2 eV/Å. So a thicker slab may give a lower work.", "r2SCAN": 1.767, "PBEsol": 1.637, "r2SCAN+rVV10": 2.08, "HSE06": 1.59}, {"member": "ZrC", "r2SCAN": 4.75, "PBEsol": 5.05, "RPBE": 4.0, "r2SCAN+rVV10": 5.33}, {"member": "ZrN", "note": "From either of two starts, a single point for PBEsol's value kept under half the moments of the state that it repeats, so it may be another magnetic state's. r²SCAN gave the host's atoms at the faces moments of up to 0.12 μB, though the crystal isn't a magnet. It tends to overstate metals' magnetism.", "r2SCAN": 4.22, "PBEsol": 4.46, "RPBE": 3.33, "r2SCAN+rVV10": 4.85}, {"member": "HfC", "r2SCAN": 5.29, "PBEsol": 5.5, "RPBE": 4.4, "r2SCAN+rVV10": 5.93}], "agreement": {"margin": 0.03, "all methods": {"on_each_member's_sign": {"agree": 12, "disagree": 0}, "on_each_pair's_order": {"agree": 64, "disagree": 1, "too_close_to_tell": 1}}, "PBEsol against r2SCAN": {"on_each_member's_sign": {"agree": 12, "disagree": 0}, "on_each_pair's_order": {"agree": 65, "disagree": 1}, "mean_difference": 0.0664, "mean_absolute_difference_as_percent_of_the_mean_size": 6.3, "mean_absolute_difference_in_changes_between_members_as_percent_of_their_mean_size": 16.1}, "r2SCAN+rVV10 against r2SCAN": {"on_each_member's_sign": {"agree": 12, "disagree": 0}, "on_each_pair's_order": {"agree": 65, "disagree": 0, "too_close_to_tell": 1}, "mean_difference": 0.5, "mean_absolute_difference_as_percent_of_the_mean_size": 14.9, "mean_absolute_difference_in_changes_between_members_as_percent_of_their_mean_size": 12.6}, "HSE06 against r2SCAN": {"on_each_member's_sign": {"agree": 6, "disagree": 0}, "on_each_pair's_order": {"agree": 15, "disagree": 0}, "mean_difference": -0.205, "mean_absolute_difference_as_percent_of_the_mean_size": 9.5, "mean_absolute_difference_in_changes_between_members_as_percent_of_their_mean_size": 6.4}, "RPBE against r2SCAN": {"on_each_member's_sign": {"agree": 6, "disagree": 0}, "on_each_pair's_order": {"agree": 14, "disagree": 0, "too_close_to_tell": 1}, "mean_difference": -0.91, "mean_absolute_difference_as_percent_of_the_mean_size": 19.9, "mean_absolute_difference_in_changes_between_members_as_percent_of_their_mean_size": 21.2}}}, {"quantity": "the rigid work of separation, in J/m²", "methods_and_checks": [{"for": ["LiF", "NaCl", "MgO", "CaO", "ScN", "SrO"], "about": "The work of separation is the energy to part the crystal at a cut, per unit area, and so is the sum of the two new faces' energies. The rigid one moves the two sides apart with no atom relaxed, and the traction is its slope with the opening. r²SCAN relaxed a member in VASP 6.6.1 (a patched build), and any other functional is a single point on its structures, strained to its own lattice but for HSE06 and r²SCAN+rVV10. On the cases calculated so far, the main method missed its check against published measurements, most of them taken from abstracts or at second hand: Griffith's toughness was off by 31% (0.18 MPa√m) at the median of 37 measured planes of brittle crystals, and too low in 25, and the order was right in 92% of the pairs whose measurements differ by over 30%. The plane of lowest toughness was one that is seen to cleave most readily in 36 of 47 crystals."}, {"for": ["TiC", "TiN", "VC", "ZrC", "ZrN", "HfC"], "about": "The work of separation is the energy to part the crystal at a cut, per unit area, and so is the sum of the two new faces' energies. The rigid one moves the two sides apart with no atom relaxed, and the traction is its slope with the opening. r²SCAN relaxed a member in VASP 6.6.1 (a patched build), and any other functional is a single point on its structures, strained to its own lattice but for HSE06 and r²SCAN+rVV10. The main method missed its check against published measurements, most of them taken from abstracts or at second hand: Griffith's toughness was off by 64% (1.3 MPa√m) at the median of 12 measured planes of metallic crystals, and too low in 9, as plastic flow adds to the real one, and the order was right in 60% of the pairs whose measurements differ by over 30%. The plane of lowest toughness was one that is seen to cleave most readily in 36 of 47 crystals."}], "members": [{"member": "LiF", "r2SCAN": 1.691, "PBEsol": 1.487, "r2SCAN+rVV10": 1.937}, {"member": "NaCl", "r2SCAN": 0.713, "PBEsol": 0.624, "r2SCAN+rVV10": 0.873}, {"member": "MgO", "r2SCAN": 4.3, "PBEsol": 4.01, "r2SCAN+rVV10": 4.67}, {"member": "CaO", "r2SCAN": 2.97, "PBEsol": 2.8, "r2SCAN+rVV10": 3.3}, {"member": "ScN", "r2SCAN": 5.19, "PBEsol": 5.06, "r2SCAN+rVV10": 5.68}, {"member": "TiC", "r2SCAN": 6.75, "PBEsol": 6.92, "RPBE": 5.74, "r2SCAN+rVV10": 7.35}, {"member": "TiN", "note": "From either of two starts, a single point for PBEsol's value kept under half the moments of the state that it repeats, so it may be another magnetic state's. From either of two starts, a single point for RPBE's value kept under half the moments of the state that it repeats, so it may be another magnetic state's. r²SCAN gave the host's atoms at the faces moments of up to 0.26 μB, though the crystal isn't a magnet. It tends to overstate metals' magnetism.", "r2SCAN": 5.61, "PBEsol": 5.77, "RPBE": 4.57, "r2SCAN+rVV10": 6.25}, {"member": "VC", "note": "A trial of moments didn't converge, so a lower magnetic state may have been missed. From either of two starts, a single point for PBEsol's value kept under half the moments of the state that it repeats, so it may be another magnetic state's. r²SCAN gave the host's atoms at the faces moments of up to 0.94 μB, though the crystal isn't a magnet. It tends to overstate metals' magnetism. A relaxation ended before it had converged.", "r2SCAN": 6.24, "PBEsol": 6.71, "RPBE": 5.36, "r2SCAN+rVV10": 6.94}, {"member": "SrO", "note": "The wider slab's relaxation reaches its held middle, whose bonds changed by up to 5.2% and whose forces reach 0.2 eV/Å. So a thicker slab may give a lower work.", "r2SCAN": 2.39, "PBEsol": 2.26, "r2SCAN+rVV10": 2.68}, {"member": "ZrC", "r2SCAN": 6.1, "PBEsol": 6.25, "RPBE": 5.28, "r2SCAN+rVV10": 6.63}, {"member": "ZrN", "note": "From either of two starts, a single point for PBEsol's value kept under half the moments of the state that it repeats, so it may be another magnetic state's. r²SCAN gave the host's atoms at the faces moments of up to 0.12 μB, though the crystal isn't a magnet. It tends to overstate metals' magnetism.", "r2SCAN": 5.19, "PBEsol": 5.5, "RPBE": 4.39, "r2SCAN+rVV10": 5.76}, {"member": "HfC", "r2SCAN": 6.79, "PBEsol": 6.84, "RPBE": 5.81, "r2SCAN+rVV10": 7.38}], "agreement": {"margin": 0.03, "all methods": {"on_each_member's_sign": {"agree": 12, "disagree": 0}, "on_each_pair's_order": {"agree": 64, "disagree": 1, "too_close_to_tell": 1}}, "PBEsol against r2SCAN": {"on_each_member's_sign": {"agree": 12, "disagree": 0}, "on_each_pair's_order": {"agree": 64, "disagree": 1, "too_close_to_tell": 1}, "mean_difference": 0.0247, "mean_absolute_difference_as_percent_of_the_mean_size": 4.3, "mean_absolute_difference_in_changes_between_members_as_percent_of_their_mean_size": 11.2}, "r2SCAN+rVV10 against r2SCAN": {"on_each_member's_sign": {"agree": 12, "disagree": 0}, "on_each_pair's_order": {"agree": 64, "disagree": 0, "too_close_to_tell": 2}, "mean_difference": 0.46, "mean_absolute_difference_as_percent_of_the_mean_size": 10.2, "mean_absolute_difference_in_changes_between_members_as_percent_of_their_mean_size": 8.6}, "RPBE against r2SCAN": {"on_each_member's_sign": {"agree": 6, "disagree": 0}, "on_each_pair's_order": {"agree": 15, "disagree": 0}, "mean_difference": -0.922, "mean_absolute_difference_as_percent_of_the_mean_size": 15.1, "mean_absolute_difference_in_changes_between_members_as_percent_of_their_mean_size": 16.2}}}, {"quantity": "the peak of the rigid traction, in GPa", "methods_and_checks": [{"for": ["LiF", "NaCl", "MgO", "CaO", "ScN", "SrO"], "about": "The work of separation is the energy to part the crystal at a cut, per unit area, and so is the sum of the two new faces' energies. The rigid one moves the two sides apart with no atom relaxed, and the traction is its slope with the opening. r²SCAN relaxed a member in VASP 6.6.1 (a patched build), and any other functional is a single point on its structures, strained to its own lattice but for HSE06 and r²SCAN+rVV10. On the cases calculated so far, the main method missed its check against published measurements, most of them taken from abstracts or at second hand: Griffith's toughness was off by 31% (0.18 MPa√m) at the median of 37 measured planes of brittle crystals, and too low in 25, and the order was right in 92% of the pairs whose measurements differ by over 30%. The plane of lowest toughness was one that is seen to cleave most readily in 36 of 47 crystals."}, {"for": ["TiC", "TiN", "VC", "ZrC", "ZrN", "HfC"], "about": "The work of separation is the energy to part the crystal at a cut, per unit area, and so is the sum of the two new faces' energies. The rigid one moves the two sides apart with no atom relaxed, and the traction is its slope with the opening. r²SCAN relaxed a member in VASP 6.6.1 (a patched build), and any other functional is a single point on its structures, strained to its own lattice but for HSE06 and r²SCAN+rVV10. The main method missed its check against published measurements, most of them taken from abstracts or at second hand: Griffith's toughness was off by 64% (1.3 MPa√m) at the median of 12 measured planes of metallic crystals, and too low in 9, as plastic flow adds to the real one, and the order was right in 60% of the pairs whose measurements differ by over 30%. The plane of lowest toughness was one that is seen to cleave most readily in 36 of 47 crystals."}], "members": [{"member": "LiF", "r2SCAN": 12.5, "PBEsol": 11.2, "r2SCAN+rVV10": 13.4}, {"member": "NaCl", "r2SCAN": 4.16, "PBEsol": 3.68, "r2SCAN+rVV10": 4.74}, {"member": "MgO", "r2SCAN": 29.5, "PBEsol": 27.5, "r2SCAN+rVV10": 30.5}, {"member": "CaO", "r2SCAN": 18.2, "PBEsol": 17.4, "r2SCAN+rVV10": 19.2}, {"member": "ScN", "r2SCAN": 33.3, "PBEsol": 33.0, "r2SCAN+rVV10": 34.7}, {"member": "TiC", "r2SCAN": 44.2, "PBEsol": 45.8, "RPBE": 39.2, "r2SCAN+rVV10": 45.8}, {"member": "TiN", "note": "From either of two starts, a single point for PBEsol's value kept under half the moments of the state that it repeats, so it may be another magnetic state's. From either of two starts, a single point for RPBE's value kept under half the moments of the state that it repeats, so it may be another magnetic state's. r²SCAN gave the host's atoms at the faces moments of up to 0.26 μB, though the crystal isn't a magnet. It tends to overstate metals' magnetism.", "r2SCAN": 41.0, "PBEsol": 42.2, "RPBE": 34.9, "r2SCAN+rVV10": 42.8}, {"member": "VC", "note": "A trial of moments didn't converge, so a lower magnetic state may have been missed. From either of two starts, a single point for PBEsol's value kept under half the moments of the state that it repeats, so it may be another magnetic state's. r²SCAN gave the host's atoms at the faces moments of up to 0.94 μB, though the crystal isn't a magnet. It tends to overstate metals' magnetism. A relaxation ended before it had converged.", "r2SCAN": 43.3, "PBEsol": 46.2, "RPBE": 38.9, "r2SCAN+rVV10": 45.1}, {"member": "SrO", "note": "The wider slab's relaxation reaches its held middle, whose bonds changed by up to 5.2% and whose forces reach 0.2 eV/Å. So a thicker slab may give a lower work.", "r2SCAN": 13.6, "PBEsol": 13.2, "r2SCAN+rVV10": 14.5}, {"member": "ZrC", "r2SCAN": 37.2, "PBEsol": 38.6, "RPBE": 33.4, "r2SCAN+rVV10": 38.5}, {"member": "ZrN", "note": "From either of two starts, a single point for PBEsol's value kept under half the moments of the state that it repeats, so it may be another magnetic state's. r²SCAN gave the host's atoms at the faces moments of up to 0.12 μB, though the crystal isn't a magnet. It tends to overstate metals' magnetism.", "r2SCAN": 36.3, "PBEsol": 37.7, "RPBE": 31.5, "r2SCAN+rVV10": 37.9}, {"member": "HfC", "r2SCAN": 41.9, "PBEsol": 42.6, "RPBE": 37.0, "r2SCAN+rVV10": 43.4}], "agreement": {"margin": 0.3, "all methods": {"on_each_member's_sign": {"agree": 12, "disagree": 0}, "on_each_pair's_order": {"agree": 65, "disagree": 1}}, "PBEsol against r2SCAN": {"on_each_member's_sign": {"agree": 12, "disagree": 0}, "on_each_pair's_order": {"agree": 65, "disagree": 1}, "mean_difference": 0.327, "mean_absolute_difference_as_percent_of_the_mean_size": 4.1, "mean_absolute_difference_in_changes_between_members_as_percent_of_their_mean_size": 10.5}, "r2SCAN+rVV10 against r2SCAN": {"on_each_member's_sign": {"agree": 12, "disagree": 0}, "on_each_pair's_order": {"agree": 66, "disagree": 0}, "mean_difference": 1.28, "mean_absolute_difference_as_percent_of_the_mean_size": 4.3, "mean_absolute_difference_in_changes_between_members_as_percent_of_their_mean_size": 2.9}, "RPBE against r2SCAN": {"on_each_member's_sign": {"agree": 6, "disagree": 0}, "on_each_pair's_order": {"agree": 14, "disagree": 0, "too_close_to_tell": 1}, "mean_difference": -4.83, "mean_absolute_difference_as_percent_of_the_mean_size": 11.9, "mean_absolute_difference_in_changes_between_members_as_percent_of_their_mean_size": 22.8}}}, {"quantity": "Griffith's toughness at its least, in MPa√m", "methods_and_checks": [{"for": ["LiF", "NaCl", "MgO", "CaO", "ScN", "SrO"], "about": "The work of separation is the energy to part the crystal at a cut, per unit area, and so is the sum of the two new faces' energies. The rigid one moves the two sides apart with no atom relaxed, and the traction is its slope with the opening. r²SCAN relaxed a member in VASP 6.6.1 (a patched build), and any other functional is a single point on its structures, strained to its own lattice but for HSE06 and r²SCAN+rVV10. On the cases calculated so far, the main method missed its check against published measurements, most of them taken from abstracts or at second hand: Griffith's toughness was off by 31% (0.18 MPa√m) at the median of 37 measured planes of brittle crystals, and too low in 25, and the order was right in 92% of the pairs whose measurements differ by over 30%. The plane of lowest toughness was one that is seen to cleave most readily in 36 of 47 crystals."}, {"for": ["TiC", "TiN", "VC", "ZrC", "ZrN", "HfC"], "about": "The work of separation is the energy to part the crystal at a cut, per unit area, and so is the sum of the two new faces' energies. The rigid one moves the two sides apart with no atom relaxed, and the traction is its slope with the opening. r²SCAN relaxed a member in VASP 6.6.1 (a patched build), and any other functional is a single point on its structures, strained to its own lattice but for HSE06 and r²SCAN+rVV10. The main method missed its check against published measurements, most of them taken from abstracts or at second hand: Griffith's toughness was off by 64% (1.3 MPa√m) at the median of 12 measured planes of metallic crystals, and too low in 9, as plastic flow adds to the real one, and the order was right in 60% of the pairs whose measurements differ by over 30%. The plane of lowest toughness was one that is seen to cleave most readily in 36 of 47 crystals."}], "members": [{"member": "LiF", "r2SCAN": 0.428}, {"member": "NaCl", "r2SCAN": 0.164}, {"member": "MgO", "r2SCAN": 1.03}, {"member": "CaO", "r2SCAN": 0.69}, {"member": "ScN", "r2SCAN": 1.24}, {"member": "TiC", "r2SCAN": 1.58}, {"member": "TiN", "note": "From either of two starts, a single point for PBEsol's value kept under half the moments of the state that it repeats, so it may be another magnetic state's. From either of two starts, a single point for RPBE's value kept under half the moments of the state that it repeats, so it may be another magnetic state's. r²SCAN gave the host's atoms at the faces moments of up to 0.26 μB, though the crystal isn't a magnet. It tends to overstate metals' magnetism.", "r2SCAN": 1.47}, {"member": "VC", "note": "A trial of moments didn't converge, so a lower magnetic state may have been missed. From either of two starts, a single point for PBEsol's value kept under half the moments of the state that it repeats, so it may be another magnetic state's. r²SCAN gave the host's atoms at the faces moments of up to 0.94 μB, though the crystal isn't a magnet. It tends to overstate metals' magnetism. A relaxation ended before it had converged.", "r2SCAN": 1.49}, {"member": "SrO", "note": "The wider slab's relaxation reaches its held middle, whose bonds changed by up to 5.2% and whose forces reach 0.2 eV/Å. So a thicker slab may give a lower work.", "r2SCAN": 0.52}, {"member": "ZrC", "r2SCAN": 1.42}, {"member": "ZrN", "note": "From either of two starts, a single point for PBEsol's value kept under half the moments of the state that it repeats, so it may be another magnetic state's. r²SCAN gave the host's atoms at the faces moments of up to 0.12 μB, though the crystal isn't a magnet. It tends to overstate metals' magnetism.", "r2SCAN": 1.31}, {"member": "HfC", "r2SCAN": 1.6}]}]}